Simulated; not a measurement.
{"material": "amorphous La₇₀Hf₃₀ oxide", "nominal_atomic_percent": {"Hf": 11.32, "La": 26.42, "O": 62.26}, "how_its_cells_were_made": "The learned potential PET-MAD-S 1.6 cooled 6 melts of about 98 atoms (starting temperature 4300 to 4500 K) at 95 to 290 K/ps, with its pressure corrected to DFT's, to 45% of their starting temperature, and then to 300 K in a few ps. VASP, in r²SCAN+rVV10 without spin, then relaxed each glass's atoms and volume at 0 K. Springs kept the hot anions from pairing. So fast a quench leaves more disorder than a real glass has, and the composition may really crystallise or unmix.", "cell": "Number 6 of 6. One cell's values scatter about the glass's.", "atoms_in_the_cell": {"Hf": 11, "La": 26, "O": 61}, "structure": {"method": "A learned potential's quench, last relaxed in r²SCAN+rVV10 by our DFT code.", "cubic_cell_side_angstrom": 11.49, "positions_angstrom": {"Hf": [[5.03, 9.5, 4.27], [1.22, 0.24, 8.82], [6.22, 11.35, 7.01], [6.24, 2.36, 10.14], [5.46, 5.51, 8.22], [7.55, 6.88, 3.1], [2.4, 5.41, 7.3], [0.31, 5.77, 9.64], [10.53, 9.13, 3.68], [5.98, 7.15, 0.2], [9.24, 11.04, 6.52]], "La": [[7.72, 3.28, 5.62], [10.97, 5.72, 3.57], [11.18, 10.19, 0.63], [7.57, 8.82, 9.11], [2.67, 0.1, 1.45], [1.91, 3.22, 3.64], [11.12, 2.67, 6.93], [9.02, 6.8, 6.36], [2.14, 8.11, 2.85], [3.74, 4.73, 1.21], [1.66, 11.25, 5.08], [11.41, 8.78, 8.36], [9.99, 1.08, 3.41], [3.56, 8.83, 7.28], [9.41, 0.93, 9.78], [2.69, 7.75, 10.77], [2.57, 2.93, 9.88], [7.33, 10.45, 1.13], [4.79, 5.75, 4.66], [4.69, 10.94, 10.21], [4.08, 2.47, 6.58], [5.4, 1.33, 3.33], [9.61, 7.28, 0.31], [11.39, 3.05, 0.48], [8.58, 4.78, 9.32], [7.93, 3.89, 1.76]], "O": [[4.94, 6.46, 9.98], [0.24, 7.61, 10.53], [9.39, 10.33, 2.44], [9.03, 9.5, 10.88], [3.26, 1.47, 4.45], [2.04, 1.65, 7.55], [1.85, 5.06, 10.83], [7.97, 3.11, 11.01], [10.59, 3.39, 2.6], [7.65, 2.22, 3.27], [7.01, 0.55, 10.72], [7.19, 6.49, 7.79], [3.67, 4.27, 8.29], [9.13, 5.84, 2.1], [7.96, 11.39, 8.16], [6.15, 7.76, 4.2], [4.72, 3.07, 11.14], [10.77, 0.36, 7.72], [3.09, 9.45, 9.41], [9.12, 7.67, 4.15], [10.41, 5.02, 10.88], [10.36, 0.98, 0.73], [5.24, 1.27, 8.57], [2.08, 9.46, 0.74], [2.57, 0.6, 10.33], [0.37, 7.81, 4.58], [4.36, 3.79, 3.2], [4.82, 0.32, 1.1], [10.23, 6.46, 8.44], [2.54, 4.46, 5.59], [4.12, 6.53, 7.02], [3.6, 8.0, 4.73], [0.28, 1.96, 9.71], [6.05, 1.54, 5.77], [1.67, 7.04, 8.29], [1.78, 5.55, 2.73], [5.93, 9.08, 11.04], [5.63, 9.78, 8.22], [2.05, 2.6, 1.29], [9.2, 1.42, 5.64], [7.66, 6.72, 10.58], [9.35, 9.01, 7.35], [4.55, 10.57, 5.91], [6.29, 5.65, 1.63], [11.48, 10.54, 9.86], [11.13, 8.05, 1.99], [9.2, 2.86, 8.22], [6.45, 3.89, 8.86], [7.43, 8.07, 1.48], [0.44, 1.72, 4.73], [10.0, 4.77, 5.65], [7.44, 10.44, 5.78], [0.65, 10.5, 2.99], [5.61, 4.37, 6.33], [4.04, 7.12, 1.14], [7.3, 5.19, 4.21], [0.9, 4.4, 8.21], [3.44, 10.23, 3.29], [6.23, 10.65, 3.19], [1.56, 10.25, 7.29], [10.59, 10.53, 5.12]]}}, "density": {"method": "The volume that VASP's r²SCAN+rVV10 gave after the learned potential's quench.", "known_error": "It was 4% from the measured density (root mean square) in 45 oxide glasses and dense films.", "g_per_cm3": 7.17}, "thermal_conductivity": {"method": "Calculated by the harmonic theory of Allen and Feldman, in r²SCAN+rVV10 without spin, by our plane-wave PAW DFT code. That relaxed the cell's atoms again at its volume, to 0.003 eV/Å, and found its force constants by perturbation theory, at 500 eV and Γ. They were interpolated to 4×4×4 wavevectors, with the long-ranged forces of the Born charges. A mode's diffusivity sums its couplings to the others by the heat flux, and we gave that sum's delta function a Gaussian's standard deviation of 0.86 meV, which is four spacings of the lower half of the modes. The modes have Bose–Einstein statistics, and the structure is frozen at every temperature. Anharmonicity, the long free paths of sound waves, any electrons' heat and a film's interfaces are left out.", "known_error": "It usually reads low, and it failed its check on films. For about 55 bulk oxide glasses at room temperature, it gave a median 0.8 of the measured value, and 0.65 to 1.1 for eight in ten. About a quarter of those were measured as diffusivities, which we multiplied by our own heat capacities. For 19 oxide and nitride films the median was 0.8 too, but that range was 0.5 to 1.6, and it predicted the changes between one laboratory's films no better than assuming none. In–Zn and In–Ga–Zn oxides read 0.45 to 0.75, and no oxide of Hf or Zr could be checked. Other temperatures are nearly unchecked, and the cold values can be much lower still, as Si₃N₄'s was at 100 K.", "at_300_k_w_per_m_k": 0.758, "along_x_y_and_z_at_300_k_w_per_m_k": [0.746, 0.792, 0.738], "by_temperature_w_per_m_k": {"100 K": 0.441, "150 K": 0.576, "200 K": 0.664, "250 K": 0.72, "300 K": 0.758, "400 K": 0.803, "500 K": 0.826, "600 K": 0.839}}, "dielectric_response": {"method": "Perturbation theory in r²SCAN+rVV10 by our DFT code, on a shifted 2×2×2 mesh, with the ions' part from the harmonic modes at Γ. One soft mode can dominate that part in a cell.", "known_error": "These weren't themselves checked against measurements. In 356 oxide cells both constants were a median 2% above those of a method in VASP, whose static constant erred by about 25% against measured oxides. That one was 1.6 to 1.8 times too high for five of nine films with much La or Zr, and only 0.4 to 0.6 of the four highest measured constants, those of Nb₂O₅, SrTa₂O₆, LaLuO₃ and a bismuth borate.", "electronic_dielectric_constant": 4.34, "static_dielectric_constant": 28.0, "mean_born_charges_e": {"Hf": 4.83, "La": 4.12, "O": -2.63}}, "notes_on_the_results": {"remarks": ["2 of the 6 melts showed Bragg peaks at first, and ended amorphous only when cooled again, faster."]}, "run_times": ["r²SCAN+rVV10 relaxation, perturbation theory with a field and Allen–Feldman sums in our DFT code (98 atoms): 833 s on 16 vCPUs (AMD EPYC)."]}